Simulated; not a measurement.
{"formula": "Zn3P2S8", "space_group": "P-4n2", "property": "point defect", "of": {"defect": "In on Zn's site", "site": ["Zn", "4h", 0, 0.5, 0.0154]}, "method": {"name": "HSE06 supercell at one k-point, with the atoms held where r²SCAN left them after a search in PBEsol, and corrected for its size", "program": "VASP 6.6.1, with our DFT code for the band gap and the permittivities, and pydefect 0.10.1 for the correction"}, "notes": ["Only the nearest neighbours are listed, so longer bonds may be left out.", "The remaining notes are on the crystal's structure and ground state.", "The gap in r²SCAN is typically 20 to 30% too narrow, by our tests."], "caution": "Some of these results are doubtful; see the notes after them.", "values": {"host_band_gap_eV": 3.46, "stable_charges": [1, -1], "transition_levels": [{"charges": "+1/-1", "above_valence_band_eV": 2.52, "below_conduction_band_eV": 0.94}]}, "structure": {"cell": {"a": 7.833, "c": 9.096}, "sites": [["Zn", "2a", 0, 0, 0], ["Zn", "4h", 0, 0.5, 0.0154], ["P", "4f", 0.2423, 0.2577, 0.25], ["S", "8i", 0.0235, 0.7485, 0.8622], ["S", "8i", 0.0312, 0.237, 0.3749]], "relaxed_in": "r²SCAN", "starting_structure": "a measured one from the Crystallography Open Database"}, "ground_state": {"method": "r²SCAN", "program": "our DFT code", "energy_above_hull_meV_per_atom": 0, "magnetic_order": "none"}, "notes_on_the_results": {"notes": ["Charges from +1 to −1 were calculated, in a supercell of 52 atoms whose images lie 11.1 Å apart. There, at one mean-value k-point, away from Γ, VASP relaxed 13 defect structures with PBEsol, and then, with r²SCAN, the best at each charge that the defect held. A relaxation stops, often at its first step in the second functional, once it is predicted to gain under 4 meV more in the first or 8 meV in the second, and that gain is counted. One that runs out of steps may have up to 50 meV left. The size correction (after Kumagai and Oba) uses a static permittivity of 8.0 to 9.2 by axis. Of two sites it is on the one that is lowest at a charge of +1, by 0.19 eV in PBEsol. Its other charges were started only there, and on another site its levels may differ.", "VASP then ran HSE06 on three of the defect's structures and on the perfect cell, with the atoms held. Those are the states that were stable in r²SCAN or might become so, and the hybrid hasn't tested any other charge. The valence-band top is the perfect cell's highest level, moved by r²SCAN's step from its k-point to the true top, and the gap of 3.5 eV is HSE06's by our DFT code.", "As the Fermi level rises through the gap, the defect's charge goes from +1 to −1. (+1/−1) lies 2.52 eV above the valence-band top and 0.94 eV below the conduction-band bottom. It takes more than one electron at once (negative U), and there the charge 0 lies 0.10 eV higher.", "Counting from the valence-band top, the study from r²SCAN's energies, in the same gap, has (+1/−1) at 2.47 eV.", "At a charge of +1, it has 4 S at 2.42 to 2.52 Å, where Zn had 4 S at 2.30 to 2.40 Å. At a charge of −1, it has 5 S at 2.58 to 3.05 Å and 1 Zn at 3.08 Å, where Zn had 4 S at 2.30 to 2.40 Å (of which 1 S is now 4.10 Å away), and lies 1.9 Å off the site, and one S atom has moved 0.8 Å off its site.", "HSE06 often makes so wide a gap too narrow, by a few tenths of an eV or, in the widest, by over 2 eV, so levels may lie further from one edge or both than is given, and one just inside the true gap may be missed."], "on_the_method": {"known_error": "Twenty donors' levels were 0.13 eV from measured ones on average, but the eight deeper than 0.1 eV were 0.3 off and the worst 1.2."}}, "run_times": {"this_property": ["Our DFT code, r²SCAN single point (26 atoms, 3×3×3 k-mesh): 17 s on 4 vCPUs (AMD EPYC).", "Our DFT code, HSE06 single point with band energies (26 atoms, 3×3×3 k-mesh, bands at 1 k-point): 2.6 min on 16 vCPUs (AMD EPYC).", "Our DFT code, r²SCAN single point with band energies (26 atoms, 32 k-points, bands at 4 k-points): 17 s on 4 vCPUs (AMD EPYC).", "Our DFT code, r²SCAN DFPT Γ-point phonons, permittivity and Born charges with their ground state (26 atoms, 36 k-points, further k-points of its own for the field's response): 1.7 min on 16 vCPUs (AMD EPYC).", "pydefect, finite-size charge corrections, 14 runs: 2 to 3 s each on 4 vCPUs, summing to 34 s.", "Its runs, timed or not, include those on the perfect crystal, and the semilocal search for the defect's structures."]}}